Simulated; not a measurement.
{"material": "amorphous SiO₂/largely crystalline HfO₂ with an oxide layer of 75% Al and 25% Lu", "family": "dipole layers between amorphous silica and largely crystalline hafnia", "design": {"dopant": "Al", "codopant": "Lu", "share": 25}, "added_cations_1e14_per_cm2": {"Al": 5.44, "Lu": 1.81}, "method": "Learned potentials made this structure. NEP89 quenched the two films, and PET-MAD relaxed them, and then, with every mass set to 25 u, melted the middle of the stack at 5000 K, held it at 3200 K for 4.5 ps, cooled it to 1400 K in 9 ps and then to 100 K, and relaxed it. r²SCAN at 500 eV (PAW, Γ point, dipole correction) then relaxed it for up to 12 steps, towards 0.12 eV/Å. Atoms tagged 0 stayed where the potentials put them, and those tagged 2 moved as one body. The undoped stacks' and crystalline oxides' values were calculated beforehand in the DFT code, with the same PAW files. A threshold shift is the vacuum step of a blank, which is the same stack with a layer of HfO₂, less this stack's.", "check_against_measurements": "This method missed its check: for six elements, differences between mean shifts were 0.32 V off, where 0.25 was allowed and predicting no change gives 0.44. That supports a large change's direction, and not its size. The other quantities are unchecked. Measured with Al alone, in other stacks: +40 mV for each 10¹⁴/cm² (Suarez-Segovia et al., IEEE Electron Device Letters), and +0.12 V for 0.56 nm of its oxide (Zheng et al., IEEE Transactions on Electron Devices, 2022). No measured shift was compared for Lu.", "limits": "There is no silicon channel, gate metal or fixed charge, and the layer was put at the interface by hand. The potentials have no explicit long-range electrostatics. PET-MAD's energies favour large dipoles more than r²SCAN's do, so it probably exaggerates differences between layers. The slab's free faces can set its gap. The melt's height is fixed by an assumed volume for each oxide, which the added thickness mostly repeats.", "note": "This is one small glass. Its step scatters from glass to glass by 0.6 to 1.2 V, depending on the layer, so only the mean of many is a prediction. A state's shares are as the DFT code divides it among the atoms, and another division would give other shares.", "zero_of_the_shifts": "The blank only adds HfO₂ to HfO₂, which should shift nothing, yet its vacuum step lies 0.26 ± 0.05 V from that of the stack with no layer, for an unknown cause. So the zero of these shifts is unsure by about that much, and those from the blank were mostly more negative than the measured ones. This layer's mean shift is negative from the blank and positive from the stack with no layer, so the calculation doesn't show which way it moves a threshold.", "threshold_shift_of_all_cells_V": {"mean": -0.041, "standard_error": 0.077, "cells": 127, "mean_from_the_stack_with_no_layer": 0.223}, "r2SCAN": {"vacuum_step_hafnia_less_silica_eV": -1.659, "slab_gap_eV": 4.264, "highest_filled_state_shares": {"O": 0.95, "Si": 0.0, "Hf": 0.05, "Lu": 0.0, "Al": 0.0}, "lowest_empty_state_shares": {"O": 0.44, "Si": 0.01, "Hf": 0.49, "Lu": 0.01, "Al": 0.04}, "threshold_shift_V": -0.34, "largest_force_left_eV_per_angstrom": 0.079, "dopants": {"Al": {"effective_coordination_number": 4.34, "oxygen_bond_angstrom": 1.814, "share_of_its_oxygens_on_Si": 0.28, "share_of_its_oxygens_on_Hf": 0.8}, "Lu": {"effective_coordination_number": 4.52, "oxygen_bond_angstrom": 2.166, "share_of_its_oxygens_on_Si": 0.67, "share_of_its_oxygens_on_Hf": 0.44}}, "Si_O_Si_bridges": 42, "oxygens_on_one_Si": 12, "O_O_bonds": 0}, "HSE06_on_that_structure": {"vacuum_step_hafnia_less_silica_eV": -1.737, "slab_gap_eV": 5.368}, "structure_from_the_learned_potentials": {"cell_angstrom": [10.5, 10.5, 29.0], "elements": "O O O O Si O O Si O O O Si O O Si O O Si O O O O O O O O O O Si O Si O Si O O Si O Si O O O O Si O Si O O Si O O Si Si Si O O Si O O O O O Si Si O Si Si O Si Si Si O O O O O O O O O O O Hf Hf O Hf Hf O O O O O O O O O O O O O Hf O Hf O Hf O O O Hf O O O O Hf O O O O O Hf O Hf O Hf Hf Hf Hf Hf Hf Hf Hf O O O Hf Hf O O Hf O O O Hf O Hf Lu Lu O O O O Al Al O Al Al O O O O Al O O Al O", "tags": "10111101010011110011001101001001100010001001010101010111000000010100100111211111222121211122212122222212121112221111221211211111212212222222111211111111111111111111", "positions_angstrom": [[0.936, 2.014, 10.013], [8.316, 8.392, 5.639], [4.417, 4.102, 12.219], [2.015, 0.622, 12.437], [5.848, 4.838, 15.691], [9.071, 5.627, 12.791], [6.318, 6.711, 5.46], [3.756, 6.963, 15.03], [1.421, 1.264, 5.714], [6.338, 1.223, 10.348], [6.534, 1.057, 6.139], [5.37, 5.598, 6.152], [5.762, 9.16, 10.445], [4.514, 5.049, 9.694], [7.164, 8.955, 11.259], [10.434, 2.656, 12.454], [9.181, 1.003, 5.78], [1.27, 0.757, 9.011], [7.377, 10.224, 12.229], [8.936, 1.293, 10.794], [0.269, 9.429, 5.915], [5.67, 9.144, 5.947], [7.424, 7.579, 12.047], [3.167, 7.273, 9.497], [2.613, 5.385, 7.755], [6.699, 5.194, 11.422], [7.86, 4.992, 8.316], [8.038, 2.604, 7.497], [5.045, 5.209, 11.235], [3.978, 0.631, 5.915], [2.709, 4.539, 6.371], [8.933, 6.188, 10.244], [3.019, 7.268, 11.154], [3.137, 3.019, 6.668], [5.168, 0.045, 8.212], [8.206, 8.943, 8.539], [1.453, 10.025, 10.031], [0.126, 0.5, 6.298], [1.202, 4.577, 5.779], [2.591, 0.856, 8.084], [2.724, 7.116, 16.328], [9.595, 8.329, 7.961], [6.825, 8.054, 6.222], [4.442, 6.656, 11.698], [2.78, 1.459, 6.583], [3.845, 0.45, 10.528], [8.992, 4.563, 5.977], [8.034, 6.138, 11.602], [10.44, 6.802, 5.986], [7.352, 2.332, 12.666], [10.389, 5.257, 6.459], [2.564, 10.234, 11.232], [3.793, 6.082, 8.596], [1.705, 6.516, 11.698], [9.502, 3.74, 10.187], [7.472, 1.214, 11.54], [3.939, 5.173, 5.483], [8.042, 10.459, 7.974], [7.034, 8.044, 7.85], [0.086, 0.824, 7.91], [4.993, 6.322, 7.553], [9.786, 8.22, 6.345], [7.77, 4.099, 6.967], [8.31, 8.972, 10.116], [9.235, 4.966, 9.186], [5.26, 0.107, 9.839], [6.305, 4.276, 6.308], [5.329, 0.082, 6.589], [10.105, 2.401, 10.847], [7.97, 1.132, 6.862], [10.423, 5.112, 8.094], [2.962, 8.773, 11.743], [7.003, 3.505, 19.286], [9.737, 3.47, 19.973], [5.662, 7.013, 23.486], [4.399, 7.118, 19.917], [9.774, 7.108, 19.887], [6.11, 4.668, 17.278], [9.8, 10.488, 19.866], [4.434, 10.445, 19.871], [8.425, 1.761, 21.723], [1.705, 8.758, 23.112], [4.291, 0.009, 22.012], [8.863, 5.278, 17.872], [9.538, 3.511, 22.012], [10.28, 5.248, 19.154], [5.703, 5.256, 21.53], [8.816, 1.81, 17.893], [2.202, 8.843, 19.043], [6.75, 6.985, 19.134], [8.104, 7.007, 23.538], [2.852, 0.009, 23.536], [3.176, 5.26, 21.724], [0.532, 3.563, 17.847], [0.411, 7.011, 23.484], [4.508, 3.39, 19.924], [5.662, 3.509, 23.487], [0.454, 8.757, 21.527], [2.852, 3.509, 23.54], [1.704, 5.259, 23.112], [8.103, 0.008, 23.536], [6.957, 8.758, 23.113], [0.759, 1.229, 14.993], [1.705, 1.757, 23.112], [1.251, 6.282, 18.183], [0.453, 5.26, 21.526], [4.545, 1.812, 18.094], [0.187, 8.795, 19.253], [6.814, 0.008, 18.652], [3.175, 1.76, 21.723], [8.427, 8.758, 21.723], [8.424, 5.26, 21.722], [0.104, 9.957, 15.95], [7.33, 4.567, 15.149], [3.775, 5.11, 18.393], [10.491, 8.295, 17.292], [8.103, 3.51, 23.539], [5.703, 1.751, 21.53], [2.917, 0.23, 18.428], [0.452, 1.75, 21.528], [5.77, 5.199, 19.286], [9.48, 3.227, 15.527], [6.955, 1.757, 23.114], [5.848, 8.705, 19.373], [4.731, 1.855, 16.116], [3.127, 7.038, 18.356], [0.013, 1.82, 19.098], [8.157, 3.614, 17.076], [4.29, 3.51, 22.016], [6.014, 1.822, 19.511], [2.852, 7.008, 23.537], [5.703, 8.757, 21.529], [0.851, 0.221, 17.76], [9.541, 0.01, 22.011], [6.955, 5.259, 23.114], [3.175, 8.759, 21.722], [0.412, 3.511, 23.482], [4.29, 7.011, 22.013], [5.663, 0.01, 23.485], [0.411, 0.009, 23.484], [4.609, 8.56, 17.702], [1.001, 3.4, 15.911], [8.744, 10.243, 16.1], [9.541, 7.01, 22.01], [0.628, 6.448, 13.455], [8.56, 3.667, 13.639], [5.162, 6.261, 15.451], [3.394, 0.184, 16.436], [5.891, 0.061, 15.98], [0.685, 5.402, 15.458], [7.495, 0.58, 16.996], [3.317, 3.287, 18.476], [6.675, 2.197, 16.623], [3.574, 4.235, 13.7], [1.253, 1.812, 13.38], [2.159, 3.234, 14.003], [2.167, 1.974, 19.132], [4.831, 3.706, 14.978], [0.55, 8.091, 14.872], [4.609, 9.399, 16.098], [3.006, 5.911, 14.056], [4.161, 8.47, 14.712], [0.844, 6.967, 16.378], [2.934, 3.022, 16.692]]}, "structure_after_r2SCAN": {"cell_angstrom": [10.5, 10.5, 29.0], "elements": "O O O O Si O O Si O O O Si O O Si O O Si O O O O O O O O O O Si O Si O Si O O Si O Si O O O O Si O Si O O Si O O Si Si Si O O Si O O O O O Si Si O Si Si O Si Si Si O O O O O O O O O O O Hf Hf O Hf Hf O O O O O O O O O O O O O Hf O Hf O Hf O O O Hf O O O O Hf O O O O O Hf O Hf O Hf Hf Hf Hf Hf Hf Hf Hf O O O Hf Hf O O Hf O O O Hf O Hf Lu Lu O O O O Al Al O Al Al O O O O Al O O Al O", "tags": "10111101010011110011001101001001100010001001010101010111000000010100100111211111222121211122212122222212121112221111221211211111212212222222111211111111111111111111", "positions_angstrom": [[0.931, 2.006, 10.012], [8.316, 8.392, 5.639], [4.384, 4.007, 12.123], [2.008, 0.546, 12.412], [5.709, 4.671, 15.532], [9.015, 5.567, 12.734], [6.318, 6.711, 5.46], [3.629, 6.807, 14.833], [1.421, 1.264, 5.714], [6.324, 1.192, 10.317], [6.534, 1.057, 6.139], [5.37, 5.598, 6.152], [5.746, 9.131, 10.438], [4.486, 5.017, 9.66], [7.145, 8.93, 11.246], [10.365, 2.596, 12.408], [9.181, 1.003, 5.78], [1.27, 0.757, 9.011], [7.382, 10.203, 12.208], [8.922, 1.248, 10.709], [0.269, 9.429, 5.915], [5.67, 9.144, 5.947], [7.388, 7.546, 12.028], [3.216, 7.312, 9.46], [2.613, 5.385, 7.755], [6.665, 5.158, 11.375], [7.86, 4.992, 8.316], [8.038, 2.604, 7.497], [5.014, 5.153, 11.193], [3.978, 0.631, 5.915], [2.709, 4.539, 6.371], [8.916, 6.191, 10.231], [3.019, 7.238, 11.099], [3.137, 3.019, 6.668], [5.168, 0.045, 8.212], [8.206, 8.943, 8.539], [1.44, 10.002, 10.005], [0.126, 0.5, 6.298], [1.202, 4.577, 5.779], [2.591, 0.856, 8.084], [2.579, 6.96, 16.113], [9.595, 8.329, 7.961], [6.825, 8.054, 6.222], [4.411, 6.591, 11.682], [2.78, 1.459, 6.583], [3.836, 0.416, 10.523], [8.992, 4.563, 5.977], [7.985, 6.109, 11.564], [10.44, 6.802, 5.986], [7.344, 2.311, 12.576], [10.389, 5.257, 6.459], [2.56, 10.176, 11.199], [3.793, 6.082, 8.596], [1.676, 6.475, 11.533], [9.484, 3.732, 10.177], [7.47, 1.175, 11.478], [3.939, 5.173, 5.483], [8.042, 10.459, 7.974], [7.034, 8.044, 7.85], [0.086, 0.824, 7.91], [4.993, 6.322, 7.553], [9.786, 8.22, 6.345], [7.77, 4.099, 6.967], [8.301, 8.955, 10.117], [9.235, 4.966, 9.186], [5.247, 0.078, 9.827], [6.305, 4.276, 6.308], [5.329, 0.082, 6.589], [10.068, 2.373, 10.798], [7.97, 1.132, 6.862], [10.423, 5.112, 8.094], [2.957, 8.723, 11.722], [6.816, 3.288, 19.091], [9.571, 3.229, 19.754], [5.486, 6.764, 23.266], [4.231, 6.882, 19.702], [9.623, 6.872, 19.686], [5.949, 4.502, 17.117], [9.663, 10.236, 19.65], [4.28, 10.203, 19.657], [8.248, 1.513, 21.504], [1.528, 8.51, 22.893], [4.115, -0.239, 21.794], [8.762, 5.058, 17.713], [9.362, 3.263, 21.793], [10.183, 5.007, 18.975], [5.527, 5.008, 21.31], [8.677, 1.612, 17.729], [2.052, 8.63, 18.821], [6.582, 6.756, 18.948], [7.928, 6.759, 23.319], [2.676, -0.239, 23.317], [2.999, 5.011, 21.505], [0.576, 3.428, 17.758], [0.235, 6.763, 23.265], [4.32, 3.157, 19.71], [5.486, 3.26, 23.268], [0.278, 8.509, 21.308], [2.676, 3.26, 23.321], [1.528, 5.01, 22.893], [7.927, -0.24, 23.317], [6.78, 8.51, 22.894], [0.63, 1.135, 14.873], [1.528, 1.508, 22.893], [1.089, 6.165, 17.987], [0.276, 5.011, 21.307], [4.37, 1.572, 17.898], [0.04, 8.538, 19.038], [6.668, -0.223, 18.449], [2.999, 1.512, 21.504], [8.25, 8.51, 21.504], [8.248, 5.012, 21.503], [-0.032, 9.805, 15.736], [7.2, 4.418, 15.02], [3.574, 4.888, 18.18], [10.3, 8.132, 17.067], [7.927, 3.262, 23.32], [5.526, 1.503, 21.311], [2.769, 0.006, 18.195], [0.276, 1.502, 21.309], [5.563, 4.988, 19.099], [9.362, 3.077, 15.482], [6.779, 1.509, 22.895], [5.694, 8.478, 19.161], [4.576, 1.647, 15.929], [2.979, 6.839, 18.128], [-0.122, 1.572, 18.926], [7.959, 3.424, 16.978], [4.113, 3.262, 21.797], [5.845, 1.585, 19.287], [2.676, 6.76, 23.318], [5.527, 8.508, 21.31], [0.717, 0.036, 17.534], [9.365, -0.238, 21.792], [6.779, 5.01, 22.895], [2.999, 8.511, 21.504], [0.236, 3.263, 23.263], [4.114, 6.763, 21.794], [5.486, -0.238, 23.266], [0.235, -0.239, 23.265], [4.481, 8.337, 17.475], [0.878, 3.255, 15.784], [8.618, 10.106, 15.879], [9.365, 6.761, 21.792], [0.584, 6.334, 13.283], [8.54, 3.61, 13.578], [5.024, 6.093, 15.274], [3.265, -0.039, 16.207], [5.779, -0.134, 15.789], [0.546, 5.255, 15.286], [7.348, 0.388, 16.791], [3.106, 3.06, 18.282], [6.499, 2.005, 16.498], [3.481, 4.092, 13.566], [1.169, 1.714, 13.293], [2.058, 3.131, 13.888], [2.022, 1.704, 18.971], [4.699, 3.537, 14.844], [0.462, 7.968, 14.676], [4.507, 9.202, 15.886], [2.87, 5.756, 13.872], [4.051, 8.298, 14.49], [0.691, 6.82, 16.191], [2.798, 2.764, 16.505]]}, "run_times": ["melt and quench of 2 cells with the learned potential PET-MAD, 64 runs (164 atoms): 2,126 to 6,002 s each on 4 vCPUs (AMD EPYC, Intel Xeon).", "r²SCAN relaxation, 128 runs (164 atoms): 113 to 1,000 s each on 16 vCPUs (AMD EPYC, Intel Xeon).", "HSE06 single point, 4 runs (164 atoms): 379 to 558 s each on 16 vCPUs (AMD EPYC)."]}